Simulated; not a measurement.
{"subject": "Diffusion of Mg along the Σ11 (332)[1-10] symmetric tilt boundary of Al (fcc)", "series": ["Solutes and the host's own atoms diffusing along the Σ11 (332)[1-10] symmetric tilt boundary of Al (fcc), in which the moving element changes", "Diffusion of Mg along grain boundaries of Al (fcc), in which the boundary changes", "Diffusion of Mg along the Σ11 (332)[1-10] symmetric tilt boundary of metals, in which the host changes"], "method": "Plane-wave PAW r²SCAN, at a cutoff of 300 eV, with no spin–orbit coupling, zero-point energy, tunnelling or entropy. The periodic cell has 204 sites and one defect, 8.5 Å from its images. Its size is fixed, as are the atoms at its second boundary, 14.8 Å away. The perfect crystal's cell has 108 sites, and meshes that are about as dense. A learned potential proposed the defect's forms and the hops between them, some of several atoms at once, within about 4.5 Å of the boundary. An optimiser of ours then relaxed on r²SCAN's forces the forms that might be lowest, and the forms and saddles of the lowest routes, aiming at 0.03 eV/Å, on 3 k-points and with a Gaussian smearing of 0.25 eV. Those runs had no spin. It passed by those of the host's hops that the potential, corrected by the case's DFT results, put about 0.3 eV or more under their route's top. Hops in which atoms pass from site to site in a ring round the cell were left out. Each relaxed hop was traced from end to end, in steps that move no atom by more than about 1 Å, so a short one may have no points but its ends and its top. No frequencies were calculated. Each energy is a single point on 17 k-points, with a search for lower electronic states, extrapolated from a smearing of 0.15 eV. There the program solves a few k-points and interpolates to the rest, and the search's trials take a coarser mesh. The other methods are such single points on r²SCAN's deciding structures, on 17 k-points, scaled to their own volume of Al: PBEsol (300 eV, lengths × 1.0048) and RPBE (300 eV, lengths × 1.0177). Lengths, charges and moments are r²SCAN's. A route is a chain of hops that carries Mg on without end, at least partly along the named direction, and its migration barrier is its highest point over that defect's lowest form. A guest and its vacancy or extra atom travel together, within about half the cell's width, so routes on which they part are left out. Each activation energy counts from the lowest state in its own cell, so where the boundary binds the mover it can have a higher one than the crystal and still carry more. An activation energy adds the cost of forming that defect from the lowest state of Mg in the same cell, with the host's atoms taken from or given to the perfect crystal.", "known_errors": "In random cases without a gap, a second search, twice as hard and on another potential, changed the easiest direction's value by 0.03 eV on average (2% of the mean value), and by over 0.1 eV in 4 of 32, and the other direction's by 0.02 eV on average (1% of the mean value), and by over 0.1 eV in 3 of 32. In tests, mostly of metals' grain boundaries, a new search in a cell of about twice the area changed the easiest direction's value by 0.15 eV on average (8% of the mean value), and by over 0.1 eV in 7 of 12, and the other direction's by 0.13 eV on average (6% of the mean value), and by over 0.1 eV in 3 of 11. One ordered boundary or interface at 0 K isn't a real one, which is more disordered and has many routes.", "lab_check": "This sort missed its lab check, of activation energies in metals. Differences between guests in one metal were off by 0.41 eV, or 148% of their measured size. Differences between metals' self-diffusion were off by 0.50 eV, or 54% of their measured size. Most guests' measurements are of the triple product, which includes segregation, and were compared with the route's top over the guest in the perfect crystal. The median of three of our higher-energy boundaries stood for a polycrystal. Each was taken in its easiest direction, though a real polycrystal needs the harder ones too.", "clean_boundary": {"method": "r²SCAN", "crystal": "fcc", "sigma": 11, "disorientation_deg": 50.48, "energy_J_m2": 0.542, "excess_volume_A": 0.36, "work_of_separation_J_m2": 1.48, "roomiest_hole_radius_A": 2.29, "roomiest_hole_radius_in_the_bulk_A": 2.0, "repeat_in_coincidence_cells": 1, "found_by": "A search of 1,744 trials on interatomic potentials, ranked by the learned PET-MAD, varied the grains' slide, the boundary's number of atoms and its repeat, at the crystal's composition. r²SCAN relaxed the lowest candidates, and this is the lowest of those that ended soundly, or the simplest that ties with it."}, "in_the_perfect_crystal": [{"defect": "Mg on a site", "searched": {"PET-MAD": {"starts": 5, "forms": 1}, "r²SCAN": {"forms": 1}}, "forms": [{"form": "A", "Mg": {"neighbours_A": {"Al": [2.85, 2.85, 2.85, 2.85, 2.85, 2.86, 2.86, 2.86, 2.86, 2.86, 2.86, 2.86]}, "next_atom_beyond_those_A": 3.99, "Voronoi_volume_A3": 16.5, "from_the_nearest_Al_site_A": 0.0}, "over_the_lowest_form_eV": {"r²SCAN": 0.0}}], "lowest_form_over_the_lowest_state_of_Mg_here_eV": {"r²SCAN": 0.0, "PBEsol": 0.0, "RPBE": 0.0}}, {"defect": "Mg in place of Al, with one Al vacancy", "searched": {"PET-MAD": {"starts": 20, "forms": 7, "paths": 21}, "r²SCAN": {"forms": 7, "paths": 2, "further_tops_looked_at": 7}}, "forms": [{"form": "A", "Mg": {"neighbours_A": {"Al": [2.85, 2.85, 2.85, 2.85, 2.86, 2.86, 2.86, 2.86, 2.86, 2.86, 2.87, 2.89]}, "next_atom_beyond_those_A": 3.98, "Voronoi_volume_A3": 16.5, "from_the_nearest_Al_site_A": 0.02}, "emptiest_Al_site_before_it_was_emptied": {"neighbours_A": {"Al": [2.82, 2.82, 2.82, 2.82, 2.82, 2.82, 2.82, 2.82, 2.82, 2.82, 2.82, 2.82]}, "next_atom_beyond_those_A": 3.99, "Voronoi_volume_A3": 15.9}, "nearest_atom_to_that_site_now_A": 2.74, "Mg_to_that_A": 5.63, "over_the_lowest_form_eV": {"r²SCAN": 0.0}}, {"form": "B", "Mg": {"neighbours_A": {"Al": [2.85, 2.85, 2.85, 2.85, 2.85, 2.86, 2.86, 2.86, 2.86, 2.86, 2.86, 2.86]}, "next_atom_beyond_those_A": 3.98, "Voronoi_volume_A3": 16.5, "from_the_nearest_Al_site_A": 0.01}, "emptiest_Al_site_before_it_was_emptied": {"neighbours_A": {"Al": [2.82, 2.82, 2.82, 2.82, 2.82, 2.82, 2.82, 2.82, 2.82, 2.82, 2.82, 2.82]}, "next_atom_beyond_those_A": 3.99, "Voronoi_volume_A3": 15.9}, "nearest_atom_to_that_site_now_A": 2.78, "Mg_to_that_A": 3.99, "over_the_lowest_form_eV": {"r²SCAN": 0.01}}, {"form": "C", "Mg": {"neighbours_A": {"Al": [2.81, 2.81, 2.82, 2.82, 2.84, 2.85, 2.9, 2.9, 2.9, 2.91, 2.94]}, "next_atom_beyond_those_A": 3.84, "Voronoi_volume_A3": 18.0, "from_the_nearest_Al_site_A": 0.12}, "emptiest_Al_site_before_it_was_emptied": {"neighbours_A": {"Al": [2.82, 2.82, 2.82, 2.82, 2.82, 2.82, 2.82, 2.82, 2.82, 2.82, 2.82, 2.82]}, "next_atom_beyond_those_A": 3.99, "Voronoi_volume_A3": 15.9}, "nearest_atom_to_that_site_now_A": 2.7, "Mg_to_that_A": 2.7, "over_the_lowest_form_eV": {"r²SCAN": 0.02}}, {"form": "D", "Mg": {"neighbours_A": {"Al": [2.85, 2.85, 2.85, 2.86, 2.86, 2.86, 2.86, 2.86, 2.86, 2.86, 2.86, 2.86]}, "next_atom_beyond_those_A": 3.99, "Voronoi_volume_A3": 16.5, "from_the_nearest_Al_site_A": 0.0}, "emptiest_Al_site_before_it_was_emptied": {"neighbours_A": {"Al": [2.82, 2.82, 2.82, 2.82, 2.82, 2.82, 2.82, 2.82, 2.82, 2.82, 2.82, 2.82]}, "next_atom_beyond_those_A": 3.99, "Voronoi_volume_A3": 15.9}, "nearest_atom_to_that_site_now_A": 2.78, "Mg_to_that_A": 6.31, "over_the_lowest_form_eV": {"r²SCAN": 0.04}}], "lowest_form_over_the_lowest_state_of_Mg_here_eV": {"r²SCAN": 0.72, "PBEsol": 0.75, "RPBE": 0.63}, "main_hops": [{"hop": 1, "between_forms": ["C", "C"], "atoms_that_move_A": [["Mg", 2.58]], "Mg_at_the_top": {"neighbours_A": {"Al": [2.65, 2.66, 2.66, 2.66, 3.09, 3.09, 3.09, 3.09]}, "next_atom_beyond_those_A": 3.68, "Voronoi_volume_A3": 20.6}, "top_over_its_two_ends_eV": {"r²SCAN": [0.61, 0.61]}, "top_over_the_lowest_form_eV": {"r²SCAN": 0.63}}, {"hop": 2, "between_forms": ["C", "B"], "atoms_that_move_A": [["Al", 2.71]], "Al_at_the_top": {"neighbours_A": {"Al": [2.58, 2.58, 2.6, 2.6, 3.02, 3.05, 3.1], "Mg": [3.04]}, "next_atom_beyond_those_A": 3.67, "Voronoi_volume_A3": 20.0}, "top_over_its_two_ends_eV": {"r²SCAN": [0.7, 0.71]}, "top_over_the_lowest_form_eV": {"r²SCAN": 0.72}}], "lowest_route_in_any_direction": {"hops_in_a_repeat": 7, "repeat_A": 2.83, "highest_hop": 2, "migration_barrier_eV": {"r²SCAN": 0.72, "PBEsol": 0.58, "RPBE": 0.55}}}, {"defect": "Mg as an interstitial, or on a site beside an interstitial Al atom", "not_calculated": "The learned potential put this defect's forms, and any routes that it found, over 1 eV above another's."}], "at_the_boundary": [{"defect": "Mg on a site", "searched": {"PET-MAD": {"starts": 26, "forms": 10}, "r²SCAN": {"forms": 3}}, "forms": [{"form": "A", "Mg": {"height_A": 1.68, "neighbours_A": {"Al": [2.85, 2.85, 2.86, 2.87, 2.93, 2.93, 2.95, 2.95, 3.13, 3.14, 3.14, 3.3, 3.54]}, "next_atom_beyond_those_A": 3.94, "Voronoi_volume_A3": 19.1, "from_the_nearest_Al_site_A": 0.24}, "over_the_lowest_form_eV": {"r²SCAN": 0.0}}], "lowest_form_over_the_lowest_state_of_Mg_here_eV": {"r²SCAN": 0.0, "PBEsol": 0.0, "RPBE": 0.0}}, {"defect": "Mg in place of Al, with one Al vacancy", "searched": {"PET-MAD": {"starts": 232, "forms": 218, "paths": 510}, "r²SCAN": {"forms": 18, "paths": 15, "further_tops_looked_at": 14}}, "forms": [{"form": "A", "Mg": {"height_A": 0.24, "neighbours_A": {"Al": [2.96, 2.96, 3.01, 3.03, 3.03, 3.04, 3.04, 3.08, 3.09, 3.26, 3.27, 3.61, 3.65, 3.65]}, "next_atom_beyond_those_A": 4.05, "Voronoi_volume_A3": 21.9, "from_the_nearest_Al_site_A": 1.11}, "emptiest_Al_site_before_it_was_emptied": {"height_A": 0.59, "neighbours_A": {"Al": [2.66, 2.69, 2.72, 2.72, 2.75, 2.75, 2.8, 2.8, 2.82, 2.82]}, "next_atom_beyond_those_A": 3.77, "Voronoi_volume_A3": 16.3}, "nearest_atom_to_that_site_now_A": 1.69, "Mg_to_that_A": 1.69, "over_the_lowest_form_eV": {"r²SCAN": 0.0}}, {"form": "B", "Mg": {"height_A": 1.03, "neighbours_A": {"Al": [2.68, 2.78, 2.85, 2.86, 2.97, 2.97, 3.0, 3.02, 3.03, 3.29]}, "next_atom_beyond_those_A": 3.56, "Voronoi_volume_A3": 20.5, "from_the_nearest_Al_site_A": 0.3}, "emptiest_Al_site_before_it_was_emptied": {"height_A": 1.27, "neighbours_A": {"Al": [2.66, 2.77, 2.77, 2.78, 2.78, 2.82, 2.82, 2.85, 2.91, 2.91]}, "next_atom_beyond_those_A": 3.54, "Voronoi_volume_A3": 17.5}, "nearest_atom_to_that_site_now_A": 2.52, "Mg_to_that_A": 2.67, "over_the_lowest_form_eV": {"r²SCAN": 0.56}}, {"form": "C", "Mg": {"height_A": 1.52, "neighbours_A": {"Al": [2.75, 2.8, 2.87, 2.87, 2.89, 2.89, 2.89, 2.91, 2.92, 2.94, 2.94]}, "next_atom_beyond_those_A": 3.85, "Voronoi_volume_A3": 18.2, "from_the_nearest_Al_site_A": 0.22}, "emptiest_Al_site_before_it_was_emptied": {"height_A": 0.59, "neighbours_A": {"Al": [2.66, 2.69, 2.72, 2.72, 2.75, 2.75, 2.8, 2.8, 2.82, 2.82]}, "next_atom_beyond_those_A": 3.77, "Voronoi_volume_A3": 16.3}, "nearest_atom_to_that_site_now_A": 2.47, "Mg_to_that_A": 2.56, "over_the_lowest_form_eV": {"r²SCAN": 0.61}}, {"form": "D", "Mg": {"height_A": 1.68, "neighbours_A": {"Al": [2.76, 2.77, 2.82, 2.82, 2.83, 2.84, 2.87, 2.92, 2.92, 2.95, 2.96]}, "next_atom_beyond_those_A": 3.86, "Voronoi_volume_A3": 17.7, "from_the_nearest_Al_site_A": 0.06}, "emptiest_Al_site_before_it_was_emptied": {"height_A": 1.27, "neighbours_A": {"Al": [2.66, 2.77, 2.77, 2.78, 2.78, 2.82, 2.82, 2.85, 2.91, 2.91]}, "next_atom_beyond_those_A": 3.54, "Voronoi_volume_A3": 17.5}, "nearest_atom_to_that_site_now_A": 2.55, "Mg_to_that_A": 2.89, "over_the_lowest_form_eV": {"r²SCAN": 0.68}}, {"form": "E", "Mg": {"height_A": 1.03, "neighbours_A": {"Al": [2.68, 2.82, 2.86, 2.88, 2.91, 2.92, 2.96, 2.98, 3.0]}, "next_atom_beyond_those_A": 3.3, "Voronoi_volume_A3": 20.0, "from_the_nearest_Al_site_A": 0.27}, "emptiest_Al_site_before_it_was_emptied": {"height_A": 1.69, "neighbours_A": {"Al": [2.75, 2.75, 2.77, 2.82, 2.82, 2.82, 2.82, 2.83, 2.83, 2.91, 2.91, 2.94]}, "next_atom_beyond_those_A": 3.95, "Voronoi_volume_A3": 16.0}, "nearest_atom_to_that_site_now_A": 2.49, "Mg_to_that_A": 2.83, "over_the_lowest_form_eV": {"r²SCAN": 0.69}}, {"form": "F", "Mg": {"height_A": 1.66, "neighbours_A": {"Al": [2.78, 2.8, 2.81, 2.85, 2.85, 2.86, 2.87, 2.88, 2.92, 2.94, 2.95, 2.97]}, "next_atom_beyond_those_A": 3.93, "Voronoi_volume_A3": 16.8, "from_the_nearest_Al_site_A": 0.11}, "emptiest_Al_site_before_it_was_emptied": {"height_A": 0.63, "neighbours_A": {"Al": [2.78, 2.78, 2.8, 2.8, 2.82, 2.82, 2.93, 2.93, 2.94, 2.96, 2.96, 3.01]}, "next_atom_beyond_those_A": 4.07, "Voronoi_volume_A3": 17.0}, "nearest_atom_to_that_site_now_A": 2.66, "Mg_to_that_A": 3.99, "over_the_lowest_form_eV": {"r²SCAN": 0.88}}], "lowest_form_over_the_lowest_state_of_Mg_here_eV": {"r²SCAN": 0.12, "PBEsol": 0.11, "RPBE": 0.08}, "main_hops": [{"hop": 1, "between_forms": ["A", "one that isn't listed"], "atoms_that_move_A": [["Al", 2.76], ["Mg", 0.83]], "Mg_at_the_top": {"height_A": 0.82, "neighbours_A": {"Al": [2.76, 2.82, 2.84, 2.91, 2.92, 2.94, 3.03, 3.08, 3.11, 3.16, 3.24, 3.34, 3.46]}, "next_atom_beyond_those_A": 3.91, "Voronoi_volume_A3": 19.3}, "top_over_the_lowest_form_eV": {"r²SCAN": 0.83}}, {"hop": 2, "between_forms": ["B", "B"], "atoms_that_move_A": [["Mg", 2.5]], "Mg_at_the_top": {"height_A": 0.75, "neighbours_A": {"Al": [2.63, 2.79, 2.79, 2.83, 2.84]}, "next_atom_beyond_those_A": 3.27, "Voronoi_volume_A3": 22.5}, "top_over_its_two_ends_eV": {"r²SCAN": [0.28, 0.28]}, "top_over_the_lowest_form_eV": {"r²SCAN": 0.84}}, {"hop": 3, "between_forms": ["one that isn't listed", "one that isn't listed"], "atoms_that_move_A": [["Al", 2.02]], "Al_at_the_top": {"height_A": 0.31, "neighbours_A": {"Al": [2.54, 2.6, 2.63, 2.98, 2.99, 3.0], "Mg": [2.84]}, "next_atom_beyond_those_A": 3.22, "Voronoi_volume_A3": 20.1}, "top_over_the_lowest_form_eV": {"r²SCAN": 1.23}}, {"hop": 4, "between_forms": ["one that isn't listed", "one that isn't listed"], "atoms_that_move_A": [["Al", 2.7], ["Al", 1.23]], "Al_at_the_top": {"height_A": 0.61, "neighbours_A": {"Al": [2.58, 2.59, 2.6, 2.63, 2.85, 2.91, 2.95, 3.05, 3.07]}, "next_atom_beyond_those_A": 3.54, "Voronoi_volume_A3": 18.4}, "top_over_the_lowest_form_eV": {"r²SCAN": 1.24}}, {"hop": 5, "between_forms": ["E", "D"], "atoms_that_move_A": [["Mg", 2.81]], "Mg_at_the_top": {"height_A": 1.57, "neighbours_A": {"Al": [2.64, 2.65, 2.67, 2.82, 2.83, 2.89, 2.91]}, "next_atom_beyond_those_A": 3.45, "Voronoi_volume_A3": 20.9}, "top_over_its_two_ends_eV": {"r²SCAN": [0.57, 0.57]}, "top_over_the_lowest_form_eV": {"r²SCAN": 1.25}}, {"hop": 6, "between_forms": ["F", "C"], "atoms_that_move_A": [["Al", 2.64]], "Al_at_the_top": {"height_A": 0.63, "neighbours_A": {"Al": [2.57, 2.61, 2.61, 2.65, 3.0, 3.0, 3.05], "Mg": [2.94]}, "next_atom_beyond_those_A": 3.4, "Voronoi_volume_A3": 19.4}, "top_over_its_two_ends_eV": {"r²SCAN": [0.41, 0.68]}, "top_over_the_lowest_form_eV": {"r²SCAN": 1.28}}], "lowest_route_along_[1-10]": {"hops_in_a_repeat": 5, "repeat_A": {"[1-10]": 2.83, "[11-3]": 0.0}, "highest_hop": 2, "migration_barrier_eV": {"r²SCAN": 0.84, "PBEsol": 0.83, "RPBE": 0.75}}, "lowest_route_along_[11-3]": {"hops_in_a_repeat": 40, "repeat_A": {"[1-10]": 0.0, "[11-3]": 13.25}, "highest_hop": 6, "migration_barrier_eV": {"r²SCAN": 1.28, "PBEsol": 1.19, "RPBE": 1.09}}}, {"defect": "Mg as an interstitial, or on a site beside an interstitial Al atom", "searched": {"PET-MAD": {"starts": 165, "forms": 62, "paths": 1468}, "r²SCAN": {"forms": 17, "paths": 16, "further_tops_looked_at": 9}}, "forms": [{"form": "A", "Mg": {"height_A": 0.49, "neighbours_A": {"Al": [2.88, 2.89, 2.9, 2.91, 2.92, 2.96, 3.0, 3.0, 3.03, 3.14, 3.18, 3.19, 3.2]}, "next_atom_beyond_those_A": 3.99, "Voronoi_volume_A3": 19.2, "from_the_nearest_Al_site_A": 0.26}, "Al_atom_farthest_off_a_site": {"height_A": 0.51, "neighbours_A": {"Al": [2.55, 2.56, 2.57, 2.61, 2.63, 2.67, 2.67, 2.77]}, "next_atom_beyond_those_A": 3.2, "Voronoi_volume_A3": 15.5, "from_the_nearest_Al_site_A": 2.17}, "Mg_to_that_A": 3.2, "host_atoms_well_off_their_sites": 1, "over_the_lowest_form_eV": {"r²SCAN": 0.0}}, {"form": "B", "Mg": {"height_A": 1.63, "neighbours_A": {"Al": [2.86, 2.87, 2.87, 2.87, 2.94, 2.94, 2.96, 2.97, 3.21, 3.27, 3.29, 3.29, 3.48]}, "next_atom_beyond_those_A": 3.92, "Voronoi_volume_A3": 19.8, "from_the_nearest_Al_site_A": 0.29}, "Al_atom_farthest_off_a_site": {"height_A": 0.53, "neighbours_A": {"Al": [2.55, 2.56, 2.56, 2.59, 2.62, 2.62, 2.67, 2.68]}, "next_atom_beyond_those_A": 3.64, "Voronoi_volume_A3": 15.5, "from_the_nearest_Al_site_A": 2.25}, "Mg_to_that_A": 4.53, "host_atoms_well_off_their_sites": 1, "over_the_lowest_form_eV": {"r²SCAN": 0.12}}, {"form": "C", "Mg": {"height_A": 1.69, "neighbours_A": {"Al": [2.8, 2.8, 2.81, 2.84, 2.86, 2.86, 2.87, 2.87, 2.89, 2.92, 2.94, 2.99]}, "next_atom_beyond_those_A": 3.95, "Voronoi_volume_A3": 16.7, "from_the_nearest_Al_site_A": 0.07}, "Al_atom_farthest_off_a_site": {"height_A": 0.52, "neighbours_A": {"Al": [2.55, 2.56, 2.57, 2.57, 2.62, 2.62, 2.67, 2.69]}, "next_atom_beyond_those_A": 3.55, "Voronoi_volume_A3": 15.4, "from_the_nearest_Al_site_A": 2.26}, "Mg_to_that_A": 4.87, "host_atoms_well_off_their_sites": 1, "over_the_lowest_form_eV": {"r²SCAN": 0.36}}, {"form": "D", "Mg": {"height_A": 0.81, "neighbours_A": {"Al": [2.59, 2.76, 2.8, 2.83, 2.88, 3.03, 3.03, 3.07, 3.08, 3.09, 3.37, 3.37, 3.42]}, "next_atom_beyond_those_A": 3.93, "Voronoi_volume_A3": 19.0, "from_the_nearest_Al_site_A": 0.23}, "Al_atom_farthest_off_a_site": {"height_A": 0.58, "neighbours_A": {"Al": [2.51, 2.6, 2.61, 2.63, 2.66, 2.67, 2.67, 2.81], "Mg": [2.59]}, "next_atom_beyond_those_A": 3.54, "Voronoi_volume_A3": 14.8, "from_the_nearest_Al_site_A": 2.17}, "Mg_to_that_A": 2.59, "host_atoms_well_off_their_sites": 2, "over_the_lowest_form_eV": {"r²SCAN": 0.84}}, {"form": "E", "Mg": {"height_A": 1.88, "neighbours_A": {"Al": [2.75, 2.76, 2.81, 2.93, 3.0, 3.02, 3.03, 3.06, 3.2, 3.26, 3.3]}, "next_atom_beyond_those_A": 3.55, "Voronoi_volume_A3": 20.8, "from_the_nearest_Al_site_A": 0.31}, "Al_atom_farthest_off_a_site": {"height_A": 0.53, "neighbours_A": {"Al": [2.56, 2.57, 2.58, 2.61, 2.67, 2.68, 2.72, 2.72, 2.76]}, "next_atom_beyond_those_A": 3.54, "Voronoi_volume_A3": 15.3, "from_the_nearest_Al_site_A": 2.26}, "Mg_to_that_A": 4.55, "host_atoms_well_off_their_sites": 2, "over_the_lowest_form_eV": {"r²SCAN": 1.17}}], "lowest_form_over_the_lowest_state_of_Mg_here_eV": {"r²SCAN": 0.46, "PBEsol": 0.39, "RPBE": 0.34}, "main_hops": [{"hop": 1, "between_forms": ["D", "D"], "atoms_that_move_A": [["Mg", 2.61]], "Mg_at_the_top": {"height_A": 0.6, "neighbours_A": {"Al": [2.68, 2.73, 2.77, 2.77, 2.98, 2.99, 3.14, 3.14, 3.37]}, "next_atom_beyond_those_A": 3.39, "Voronoi_volume_A3": 20.8}, "top_over_its_two_ends_eV": {"r²SCAN": [0.24, 0.24]}, "top_over_the_lowest_form_eV": {"r²SCAN": 1.07}}, {"hop": 2, "between_forms": ["one that isn't listed", "C"], "atoms_that_move_A": [["Al", 2.31], ["Mg", 2.14], ["Al", 1.84], ["Al", 1.76], ["Al", 1.72]], "Mg_at_the_top": {"height_A": 1.7, "neighbours_A": {"Al": [2.74, 2.74, 2.75, 2.77, 2.9, 2.9, 2.94, 2.96, 3.04, 3.14, 3.18]}, "next_atom_beyond_those_A": 3.51, "Voronoi_volume_A3": 18.2}, "top": "A saddle that converged only to 0.20 eV/Å.", "top_over_the_lowest_form_eV": {"r²SCAN": 1.3}}, {"hop": 3, "between_forms": ["one that isn't listed", "one that isn't listed"], "atoms_that_move_A": [["Al", 2.76], ["Al", 2.43], ["Mg", 2.25]], "Mg_at_the_top": {"height_A": 0.27, "neighbours_A": {"Al": [2.61, 2.64, 2.69, 2.69, 2.69, 2.69, 2.86, 2.86]}, "next_atom_beyond_those_A": 3.17, "Voronoi_volume_A3": 16.7}, "top_over_the_lowest_form_eV": {"r²SCAN": 1.31}}, {"hop": 4, "between_forms": ["E", "one that isn't listed"], "atoms_that_move_A": [["Al", 2.8], ["Al", 2.26]], "Al_at_the_top": {"height_A": 1.91, "neighbours_A": {"Al": [2.56, 2.62, 2.69, 2.89, 2.91, 2.93, 3.12], "Mg": [2.74]}, "next_atom_beyond_those_A": 3.3, "Voronoi_volume_A3": 19.2}, "top_over_the_lowest_form_eV": {"r²SCAN": 1.32}}, {"hop": 5, "between_forms": ["C", "E"], "atoms_that_move_A": [["Mg", 2.46], ["Al", 2.4]], "Mg_at_the_top": {"height_A": 1.73, "neighbours_A": {"Al": [2.69, 2.75, 2.81, 2.86, 2.92, 3.02, 3.22, 3.24]}, "next_atom_beyond_those_A": 3.43, "Voronoi_volume_A3": 21.3}, "top_over_its_two_ends_eV": {"r²SCAN": [0.96, 0.16]}, "top_over_the_lowest_form_eV": {"r²SCAN": 1.33}}], "lowest_route_along_[1-10]": {"hops_in_a_repeat": 3, "repeat_A": {"[1-10]": 2.82, "[11-3]": 0.0}, "highest_hop": 1, "migration_barrier_eV": {"r²SCAN": 1.07, "PBEsol": 0.97, "RPBE": 0.9}}, "lowest_route_along_[11-3]": {"hops_in_a_repeat": 18, "repeat_A": {"[1-10]": 5.65, "[11-3]": 13.25}, "highest_hop": 5, "migration_barrier_eV": {"r²SCAN": 1.33, "PBEsol": 1.18, "RPBE": 1.08}}}], "result": {"in the perfect crystal": {"carried_in_r²SCAN_by": "Mg in place of Al, with one Al vacancy", "activation_energy_eV": {"r²SCAN": 1.44, "PBEsol": 1.33, "RPBE": 1.18}}, "along [1-10]": {"carried_in_r²SCAN_by": "Mg in place of Al, with one Al vacancy", "activation_energy_eV": {"r²SCAN": 0.95, "PBEsol": 0.94, "RPBE": 0.84}}, "along [11-3]": {"carried_in_r²SCAN_by": "Mg in place of Al, with one Al vacancy", "activation_energy_eV": {"r²SCAN": 1.4, "PBEsol": 1.3, "RPBE": 1.17}}, "segregation_energy_eV_negative_if_bound": {"r²SCAN": -0.25, "PBEsol": -0.23, "RPBE": -0.23}, "easiest_top_over_the_lowest_state_in_the_perfect_crystal_eV": {"r²SCAN": 0.7, "PBEsol": 0.71, "RPBE": 0.61}, "easiest_direction_less_the_perfect_crystal_eV": {"r²SCAN": -0.49, "PBEsol": -0.39, "RPBE": -0.34}, "agreement": "The methods agree on the sign. In r²SCAN, PBEsol and RPBE the activation energy is lower along the boundary. They span 0.15 eV, or 31% of the largest.", "with_the_segregation_energy_counted": {"about": "That difference plus the segregation energy is the change in the activation energy of the flux of Mg, while it's dilute and in equilibrium with the perfect crystal. A strongly bound one soon fills its sites, and then gains less.", "easiest_direction_less_the_perfect_crystal_eV": {"r²SCAN": -0.74, "PBEsol": -0.62, "RPBE": -0.57}, "agreement": "The methods agree on the sign. In r²SCAN, PBEsol and RPBE that flux has a lower activation energy along the boundary. They span 0.17 eV, or 23% of the largest."}, "log10_rates": {"about": "The common logarithm of (kT/h) exp(−E/kT), per second, with that activation energy as E. The prefactor is assumed, and entropies and correlation are left out, so it may be off by a few powers of ten.", "at_100_C": {"easiest direction": {"r²SCAN": 0.1, "PBEsol": 0.2, "RPBE": 1.5, "spread": 1.4}, "perfect crystal": {"r²SCAN": -6.6, "PBEsol": -5.1, "RPBE": -3.0, "spread": 3.6}}, "at_400_C": {"easiest direction": {"r²SCAN": 6.0, "PBEsol": 6.1, "RPBE": 6.9, "spread": 0.9}, "perfect crystal": {"r²SCAN": 2.4, "PBEsol": 3.2, "RPBE": 4.3, "spread": 1.9}}}}, "structures": {"of": "Mg in place of Al, with one Al vacancy, at the boundary, relaxed in r²SCAN", "cell_A": [[8.4739, 0.0, 0.0], [0.0, 13.2488, 0.0], [0.0, 0.0, 29.6866]], "boundary_at_z_A": 14.84, "symbols": "Al Al Al Al Al Al Al Al Al Al Al Al Al Al Al Al Al Al Al Al Al Al Al Al Al Al Al Al Al Al Al Al Al Al Al Al Al Al Al Al Al Al Al Al Al Al Al Al Al Al Al Al Al Al Al Al Al Al Al Al Al Al Al Al Al Al Al Al Al Al Al Al Al Al Al Al Al Al Al Al Al Al Al Al Al Al Al Al Al Al Al Al Al Al Al Al Al Al Al Al Al Al Al Al Al Al Al Al Al Al Al Al Al Al Al Al Al Al Al Al Al Al Al Al Al Al Al Al Al Al Al Al Al Al Al Al Al Al Al Al Al Al Al Al Al Al Al Al Al Al Al Al Al Al Al Al Al Al Al Al Al Al Al Al Al Al Al Al Al Al Al Al Al Al Al Al Al Al Al Al Al Al Al Al Al Al Al Al Al Al Al Al Al Al Al Al Al Al Al Al Al Al Mg", "lowest_form_A": [[0.71, 9.9, 0.59], [2.12, 12.33, 0.63], [0.71, 1.39, 1.27], [2.12, 3.9, 1.68], [0.71, 6.35, 1.85], [0.71, 12.97, 27.83], [2.12, 10.52, 28.0], [0.71, 8.01, 28.41], [2.12, 5.7, 29.05], [0.71, 3.28, 29.09], [3.53, 9.9, 0.59], [4.94, 12.33, 0.63], [3.53, 1.39, 1.27], [4.94, 3.9, 1.68], [3.53, 6.35, 1.85], [3.53, 12.97, 27.83], [4.94, 10.52, 28.0], [3.53, 8.01, 28.41], [4.94, 5.7, 29.05], [3.53, 3.28, 29.09], [6.36, 9.9, 0.59], [7.77, 12.33, 0.63], [6.36, 1.39, 1.27], [7.77, 3.9, 1.68], [6.36, 6.35, 1.85], [6.36, 12.97, 27.83], [7.77, 10.52, 28.0], [6.36, 8.01, 28.41], [7.77, 5.7, 29.05], [6.36, 3.28, 29.09], [2.13, 8.66, 2.57], [0.71, 11.17, 2.97], [2.12, 0.28, 3.4], [0.71, 2.69, 3.81], [2.13, 5.12, 4.18], [0.72, 7.48, 4.66], [2.13, 9.91, 5.08], [0.72, 12.32, 5.55], [2.13, 1.49, 5.95], [0.72, 3.89, 6.36], [2.14, 6.28, 6.78], [0.73, 8.69, 7.21], [2.14, 11.1, 7.66], [0.72, 0.27, 8.09], [2.14, 2.66, 8.55], [0.73, 5.06, 8.94], [2.15, 7.47, 9.33], [0.74, 9.88, 9.78], [2.14, 12.31, 10.21], [0.73, 1.42, 10.72], [2.15, 3.87, 11.12], [0.78, 6.25, 11.54], [2.15, 8.62, 11.89], [0.74, 11.13, 12.28], [2.16, 0.16, 13.06], [0.76, 2.62, 13.2], [0.75, 7.47, 14.21], [2.16, 9.9, 14.25], [0.77, 0.94, 15.48], [2.15, 11.84, 16.07], [0.74, 9.36, 16.53], [2.15, 6.95, 16.73], [0.77, 4.58, 17.36], [2.15, 2.14, 17.64], [0.75, 12.98, 18.2], [2.15, 10.56, 18.63], [0.73, 8.13, 19.01], [2.14, 5.77, 19.46], [0.74, 3.33, 19.88], [2.14, 0.93, 20.32], [0.73, 11.76, 20.76], [2.14, 9.35, 21.18], [0.72, 6.95, 21.6], [2.13, 4.53, 22.01], [0.72, 2.12, 22.47], [2.13, 12.96, 22.89], [0.72, 10.56, 23.33], [2.13, 8.15, 23.74], [0.71, 5.73, 24.14], [2.12, 3.32, 24.6], [0.71, 0.89, 25.02], [2.12, 11.78, 25.52], [0.71, 9.34, 25.87], [2.12, 6.92, 26.28], [0.7, 4.57, 26.72], [2.12, 2.05, 27.11], [4.95, 8.66, 2.57], [3.53, 11.17, 2.97], [4.94, 0.27, 3.4], [3.54, 2.69, 3.81], [4.95, 5.12, 4.17], [3.54, 7.48, 4.66], [4.95, 9.91, 5.08], [3.54, 12.32, 5.55], [4.96, 1.49, 5.95], [3.54, 3.89, 6.36], [4.96, 6.28, 6.79], [3.55, 8.69, 7.2], [4.96, 11.1, 7.66], [3.55, 0.27, 8.09], [4.97, 2.66, 8.53], [3.56, 5.06, 8.94], [4.96, 7.47, 9.33], [3.56, 9.88, 9.78], [4.97, 12.32, 10.21], [3.56, 1.42, 10.72], [4.97, 3.86, 11.08], [3.53, 6.25, 11.54], [4.97, 8.62, 11.89], [3.56, 11.13, 12.28], [4.99, 0.18, 13.04], [3.56, 2.62, 13.2], [4.99, 5.18, 13.57], [3.57, 7.48, 14.21], [4.98, 9.91, 14.25], [4.95, 3.32, 15.42], [3.56, 0.94, 15.48], [4.97, 11.87, 16.07], [3.57, 9.36, 16.53], [4.99, 6.91, 16.69], [3.54, 4.58, 17.35], [4.97, 2.08, 17.79], [3.56, 12.98, 18.2], [4.97, 10.57, 18.63], [3.56, 8.13, 19.01], [4.96, 5.76, 19.45], [3.55, 3.33, 19.88], [4.97, 0.92, 20.35], [3.55, 11.76, 20.76], [4.96, 9.35, 21.17], [3.54, 6.95, 21.6], [4.95, 4.53, 22.01], [3.54, 2.12, 22.47], [4.96, 12.96, 22.9], [3.54, 10.56, 23.33], [4.95, 8.15, 23.74], [3.54, 5.73, 24.13], [4.95, 3.32, 24.6], [3.54, 0.89, 25.02], [4.95, 11.78, 25.52], [3.54, 9.34, 25.87], [4.94, 6.92, 26.28], [3.53, 4.56, 26.72], [4.95, 2.05, 27.11], [7.78, 8.66, 2.57], [6.36, 11.17, 2.97], [7.77, 0.27, 3.4], [6.36, 2.69, 3.81], [7.78, 5.12, 4.17], [6.37, 7.48, 4.66], [7.78, 9.91, 5.08], [6.36, 12.32, 5.54], [7.78, 1.49, 5.95], [6.37, 3.89, 6.35], [7.79, 6.28, 6.79], [6.38, 8.69, 7.21], [7.78, 11.1, 7.66], [6.37, 0.27, 8.09], [7.79, 2.66, 8.53], [6.38, 5.06, 8.93], [7.81, 7.47, 9.33], [6.38, 9.88, 9.77], [7.8, 12.32, 10.21], [6.38, 1.42, 10.71], [7.81, 3.86, 11.08], [6.39, 6.28, 11.45], [7.81, 8.62, 11.88], [6.39, 11.13, 12.28], [7.81, 0.18, 13.04], [6.4, 2.65, 13.17], [7.79, 5.19, 13.57], [6.4, 7.5, 14.23], [7.81, 9.91, 14.25], [7.85, 3.32, 15.42], [6.4, 0.92, 15.48], [7.81, 11.87, 16.06], [6.39, 9.36, 16.53], [7.8, 6.91, 16.7], [6.39, 4.58, 17.37], [7.8, 2.08, 17.79], [6.39, 12.97, 18.2], [7.8, 10.57, 18.63], [6.38, 8.12, 19.0], [7.8, 5.76, 19.46], [6.38, 3.33, 19.89], [7.79, 0.92, 20.35], [6.38, 11.75, 20.76], [7.78, 9.35, 21.18], [6.37, 6.95, 21.59], [7.78, 4.53, 22.01], [6.37, 2.12, 22.47], [7.78, 12.96, 22.9], [6.36, 10.56, 23.34], [7.77, 8.15, 23.74], [6.36, 5.73, 24.13], [7.77, 3.32, 24.6], [6.36, 0.89, 25.02], [7.77, 11.78, 25.52], [6.36, 9.34, 25.87], [7.77, 6.92, 26.29], [6.35, 4.56, 26.71], [7.77, 2.05, 27.11], [2.16, 4.82, 14.6]], "top_of_the_easiest_route_A": [[0.71, 9.9, 0.59], [2.12, 12.33, 0.63], [0.71, 1.39, 1.27], [2.12, 3.9, 1.68], [0.71, 6.35, 1.85], [0.71, 12.97, 27.83], [2.12, 10.52, 28.0], [0.71, 8.01, 28.41], [2.12, 5.7, 29.05], [0.71, 3.28, 29.09], [3.53, 9.9, 0.59], [4.94, 12.33, 0.63], [3.53, 1.39, 1.27], [4.94, 3.9, 1.68], [3.53, 6.35, 1.85], [3.53, 12.97, 27.83], [4.94, 10.52, 28.0], [3.53, 8.01, 28.41], [4.94, 5.7, 29.05], [3.53, 3.28, 29.09], [6.36, 9.9, 0.59], [7.77, 12.33, 0.63], [6.36, 1.39, 1.27], [7.77, 3.9, 1.68], [6.36, 6.35, 1.85], [6.36, 12.97, 27.83], [7.77, 10.52, 28.0], [6.36, 8.01, 28.41], [7.77, 5.7, 29.05], [6.36, 3.28, 29.09], [2.12, 8.67, 2.57], [0.7, 11.18, 2.97], [2.12, 0.28, 3.39], [0.71, 2.7, 3.81], [2.13, 5.13, 4.17], [0.72, 7.48, 4.65], [2.12, 9.92, 5.08], [0.71, 12.33, 5.53], [2.12, 1.5, 5.94], [0.72, 3.9, 6.36], [2.13, 6.29, 6.79], [0.72, 8.7, 7.2], [2.13, 11.12, 7.64], [0.72, 0.29, 8.07], [2.14, 2.68, 8.54], [0.73, 5.08, 8.96], [2.14, 7.49, 9.33], [0.73, 9.9, 9.75], [2.14, 12.34, 10.18], [0.73, 1.45, 10.69], [2.17, 3.91, 11.13], [0.78, 6.27, 11.57], [2.14, 8.7, 11.86], [0.71, 11.15, 12.24], [2.14, 0.16, 13.01], [0.75, 2.66, 13.16], [0.8, 7.48, 14.17], [2.11, 10.05, 14.24], [2.12, 3.2, 15.4], [0.73, 0.82, 15.47], [2.16, 11.81, 16.17], [0.75, 9.3, 16.52], [2.16, 6.87, 16.63], [0.75, 4.53, 17.36], [2.15, 2.02, 17.8], [0.73, 12.92, 18.25], [2.15, 10.5, 18.66], [0.73, 8.06, 18.98], [2.15, 5.7, 19.44], [0.73, 3.28, 19.9], [2.14, 0.87, 20.39], [0.73, 11.7, 20.78], [2.14, 9.29, 21.18], [0.72, 6.9, 21.59], [2.13, 4.49, 22.01], [0.72, 2.09, 22.49], [2.13, 12.92, 22.92], [0.72, 10.52, 23.34], [2.13, 8.11, 23.74], [0.71, 5.7, 24.14], [2.12, 3.3, 24.6], [0.71, 0.86, 25.04], [2.13, 11.75, 25.52], [0.71, 9.31, 25.88], [2.12, 6.9, 26.29], [0.7, 4.55, 26.72], [2.12, 2.04, 27.12], [4.95, 8.66, 2.57], [3.53, 11.18, 2.97], [4.94, 0.28, 3.39], [3.54, 2.7, 3.81], [4.95, 5.13, 4.17], [3.54, 7.49, 4.66], [4.95, 9.92, 5.08], [3.54, 12.33, 5.53], [4.95, 1.5, 5.94], [3.54, 3.9, 6.36], [4.96, 6.29, 6.79], [3.55, 8.7, 7.2], [4.96, 11.12, 7.64], [3.54, 0.29, 8.07], [4.97, 2.68, 8.54], [3.55, 5.08, 8.94], [4.97, 7.49, 9.33], [3.56, 9.91, 9.75], [4.97, 12.34, 10.19], [3.55, 1.43, 10.67], [4.95, 3.9, 11.12], [3.56, 6.34, 11.49], [4.98, 8.7, 11.86], [3.56, 11.16, 12.24], [5.0, 0.16, 13.02], [3.57, 2.52, 13.17], [3.57, 7.83, 14.16], [5.03, 10.05, 14.24], [5.03, 3.2, 15.4], [3.58, 0.83, 15.5], [4.98, 11.81, 16.18], [3.57, 9.35, 16.52], [4.97, 6.87, 16.62], [3.57, 4.54, 17.3], [4.98, 2.02, 17.8], [3.57, 12.93, 18.26], [4.98, 10.5, 18.66], [3.56, 8.06, 18.98], [4.96, 5.7, 19.44], [3.56, 3.28, 19.89], [4.97, 0.87, 20.38], [3.55, 11.7, 20.78], [4.96, 9.29, 21.18], [3.55, 6.9, 21.59], [4.96, 4.49, 22.01], [3.55, 2.09, 22.49], [4.96, 12.92, 22.92], [3.54, 10.52, 23.34], [4.95, 8.11, 23.74], [3.54, 5.7, 24.14], [4.94, 3.3, 24.6], [3.54, 0.86, 25.04], [4.95, 11.75, 25.52], [3.54, 9.32, 25.88], [4.94, 6.9, 26.29], [3.53, 4.55, 26.72], [4.94, 2.04, 27.12], [7.77, 8.67, 2.57], [6.35, 11.18, 2.97], [7.77, 0.28, 3.39], [6.36, 2.7, 3.81], [7.78, 5.13, 4.17], [6.37, 7.49, 4.65], [7.77, 9.93, 5.07], [6.36, 12.34, 5.53], [7.78, 1.5, 5.94], [6.37, 3.91, 6.36], [7.78, 6.29, 6.8], [6.38, 8.7, 7.2], [7.78, 11.12, 7.64], [6.37, 0.29, 8.07], [7.79, 2.68, 8.53], [6.38, 5.08, 8.96], [7.79, 7.47, 9.36], [6.38, 9.9, 9.75], [7.8, 12.35, 10.17], [6.38, 1.45, 10.69], [7.8, 3.9, 11.1], [6.34, 6.27, 11.57], [7.8, 8.64, 11.85], [6.41, 11.15, 12.24], [7.81, 0.23, 12.98], [6.39, 2.66, 13.15], [7.8, 5.21, 13.63], [6.34, 7.48, 14.17], [7.8, 9.86, 14.23], [7.81, 3.27, 15.4], [6.42, 0.82, 15.47], [7.8, 11.76, 16.12], [6.39, 9.3, 16.52], [7.81, 6.84, 16.62], [6.38, 4.53, 17.36], [7.8, 2.02, 17.79], [6.4, 12.92, 18.25], [7.8, 10.49, 18.65], [6.38, 8.06, 18.98], [7.8, 5.7, 19.46], [6.38, 3.28, 19.9], [7.79, 0.88, 20.38], [6.38, 11.7, 20.78], [7.79, 9.29, 21.18], [6.37, 6.9, 21.59], [7.78, 4.49, 22.02], [6.37, 2.09, 22.49], [7.78, 12.92, 22.92], [6.37, 10.52, 23.34], [7.78, 8.11, 23.74], [6.36, 5.7, 24.14], [7.77, 3.3, 24.6], [6.36, 0.86, 25.04], [7.78, 11.75, 25.52], [6.36, 9.31, 25.88], [7.77, 6.9, 26.29], [6.35, 4.55, 26.72], [7.77, 2.04, 27.12], [3.56, 5.19, 14.09]]}, "run_times": ["search for forms and paths on the learned potential PET-MAD, 28 runs (107 to 205 atoms): 2 to 4,279 s each on 8 vCPUs (AMD EPYC, AMD EPYC 9755, Intel Xeon).", "search for forms and paths on the learned potential PET-MAD, 3 runs (203 to 205 atoms): 75 to 15,578 s each on 16 vCPUs (AMD EPYC, AMD EPYC 9755).", "force constants on the learned potential PET-MAD, from which DFT's optimiser starts, 22 runs (203 to 205 atoms): 57 to 553 s each on 8 vCPUs (AMD EPYC, AMD EPYC 9755, Intel Xeon).", "r²SCAN relaxations of forms, paths and saddles in the DFT code, 30 runs (203 to 205 atoms): 9 to 109 s each on one H100.", "r²SCAN single point, with a search for lower electronic states, in the DFT code, 29 runs (107 to 205 atoms): 13 to 30 s each on one H100.", "PBEsol stresses of the perfect crystal, for its lattice, in the DFT code (1 atoms): 4 s on 16 vCPUs (AMD EPYC).", "PBEsol single point, with a search for lower electronic states, in the DFT code, 14 runs (107 to 205 atoms): 11 to 29 s each on one H100.", "RPBE stresses of the perfect crystal, for its lattice, in the DFT code (1 atoms): 4 s on 16 vCPUs (AMD EPYC).", "RPBE single point, with a search for lower electronic states, in the DFT code, 14 runs (107 to 205 atoms): 11 to 30 s each on one H100.", "r²SCAN single point, with a search for lower electronic states, in the DFT code, 2 runs (108 to 204 atoms): 56 to 198 s each on 16 vCPUs (AMD EPYC, Intel Xeon).", "PBEsol single point, with a search for lower electronic states, in the DFT code (204 atoms): 150 s on 16 vCPUs (Intel Xeon).", "RPBE single point, with a search for lower electronic states, in the DFT code (204 atoms): 126 s on 16 vCPUs (AMD EPYC 9R45).", "r²SCAN relaxations of forms, paths and saddles in the DFT code, 6 runs (107 to 108 atoms): 61 to 227 s each on 8 vCPUs (AMD EPYC, Intel Xeon).", "r²SCAN single point, with a search for lower electronic states, in the DFT code (108 atoms): 95 s on 8 vCPUs (AMD EPYC).", "PBEsol single point, with a search for lower electronic states, in the DFT code (108 atoms): 39 s on 8 vCPUs (AMD EPYC).", "RPBE single point, with a search for lower electronic states, in the DFT code (108 atoms): 50 s on 8 vCPUs (AMD EPYC)."]}